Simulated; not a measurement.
{"series": "Wet etching by H₃PO₄, with 1 further water molecule: Si–NH₂, with NH₂ or OH on the centre", "what_changes": "the number of OH groups on the centre", "about": "These values are gathered from the members' own records, and the series may have further members that aren't given here. A pair of members is compared in the methods that have both. The methods disagree on it if two put it in opposite orders, each by more than any stated margin, and it's otherwise too close to tell if one is within that margin. Signs are counted likewise. A percentage is null where the mean size is within the margin. Agreement between methods doesn't show that they're right.", "quantities": [{"quantity": "the free-energy barrier at 25 °C, in kJ/mol, as the largest rise from the separate reactants, their complex or an intermediate", "methods_and_checks": ["Each cluster is a free molecule, whose name gives the bond that breaks after a dash, or as atoms 1 and 2 of its SMILES, and one step's rate isn't a film's etch rate. The functionals' values are def2-TZVPD single points by PySCF 2.15.1, in SMD water unless another continuum is named, on B3LYP-D4's structures, which a learned potential proposed, and with B3LYP-D4's vibrations. Any CCSD(T) is Psi4 1.11's DLPNO, with MP2's correction to the basis limit and ωB97M-V's solvation. The separate reactants are the cluster alone, and the etchant with its waters, each at 1 mol/L but for water, which is pure. Every method's barrier is along the path whose top is the lowest found by ωB97M-V, though it may start from a minimum beside that path, and every method's highest free energy is on that same path, which needn't be the lowest by the other methods. These calculations missed their check against measurements. ωB97M-V's barriers are 13 kJ/mol (17%) off on average for molecules in water, and order 49 of 53 clearly different pairs rightly, but its differences are about as far off as the measured ones are large. Against films' etch rates it's 27 kJ/mol (30%) off for Si, Ge and their compounds, and 44 (54%) too low for metals' oxides. It orders only 24 of 35 clear pairs of films rightly, and wrongly makes nitride faster than silica in dilute HF, and Ge slower than Si in H₂O₂."], "members": [{"member": "Si(NH₂)₃–NH₂", "note": "Associative.", "ωB97M-V": 37.6, "PBE0-D3(BJ)": 43.6, "r²SCAN-D4": 43.5, "LC-ωPBE-D3(BJ)": 45.5, "CCSD(T)": 41.1, "ωB97M-V in C-PCM": 27.5}, {"member": "Si(OH)₃–NH₂", "note": "Associative.", "ωB97M-V": 25.8, "PBE0-D3(BJ)": 25.3, "r²SCAN-D4": 25.2, "LC-ωPBE-D3(BJ)": 29.8, "CCSD(T)": 26.5, "ωB97M-V in C-PCM": 17.7}], "agreement": {"margin": 4.0, "all methods": {"on_each_member's_sign": {"agree": 2, "disagree": 0}, "on_each_pair's_order": {"agree": 1, "disagree": 0}}, "PBE0-D3(BJ) against ωB97M-V": {"on_each_member's_sign": {"agree": 2, "disagree": 0}, "on_each_pair's_order": {"agree": 1, "disagree": 0}, "mean_difference": 2.75, "mean_absolute_difference_as_percent_of_the_mean_size": 10.3, "mean_absolute_difference_in_changes_between_members_as_percent_of_their_mean_size": 55.1}, "r²SCAN-D4 against ωB97M-V": {"on_each_member's_sign": {"agree": 2, "disagree": 0}, "on_each_pair's_order": {"agree": 1, "disagree": 0}, "mean_difference": 2.65, "mean_absolute_difference_as_percent_of_the_mean_size": 10.3, "mean_absolute_difference_in_changes_between_members_as_percent_of_their_mean_size": 55.1}, "LC-ωPBE-D3(BJ) against ωB97M-V": {"on_each_member's_sign": {"agree": 2, "disagree": 0}, "on_each_pair's_order": {"agree": 1, "disagree": 0}, "mean_difference": 5.95, "mean_absolute_difference_as_percent_of_the_mean_size": 18.8, "mean_absolute_difference_in_changes_between_members_as_percent_of_their_mean_size": 33.1}, "CCSD(T) against ωB97M-V": {"on_each_member's_sign": {"agree": 2, "disagree": 0}, "on_each_pair's_order": {"agree": 1, "disagree": 0}, "mean_difference": 2.1, "mean_absolute_difference_as_percent_of_the_mean_size": 6.6, "mean_absolute_difference_in_changes_between_members_as_percent_of_their_mean_size": 23.7}, "ωB97M-V in C-PCM against ωB97M-V": {"on_each_member's_sign": {"agree": 2, "disagree": 0}, "on_each_pair's_order": {"agree": 1, "disagree": 0}, "mean_difference": -9.1, "mean_absolute_difference_as_percent_of_the_mean_size": 28.7, "mean_absolute_difference_in_changes_between_members_as_percent_of_their_mean_size": 16.9}}}, {"quantity": "the path's highest free energy above the separate reactants at 25 °C, in kJ/mol", "methods_and_checks": ["Each cluster is a free molecule, whose name gives the bond that breaks after a dash, or as atoms 1 and 2 of its SMILES, and one step's rate isn't a film's etch rate. The functionals' values are def2-TZVPD single points by PySCF 2.15.1, in SMD water unless another continuum is named, on B3LYP-D4's structures, which a learned potential proposed, and with B3LYP-D4's vibrations. Any CCSD(T) is Psi4 1.11's DLPNO, with MP2's correction to the basis limit and ωB97M-V's solvation. The separate reactants are the cluster alone, and the etchant with its waters, each at 1 mol/L but for water, which is pure. Every method's barrier is along the path whose top is the lowest found by ωB97M-V, though it may start from a minimum beside that path, and every method's highest free energy is on that same path, which needn't be the lowest by the other methods. These calculations missed their check against measurements. ωB97M-V's barriers are 13 kJ/mol (17%) off on average for molecules in water, and order 49 of 53 clearly different pairs rightly, but its differences are about as far off as the measured ones are large. Against films' etch rates it's 27 kJ/mol (30%) off for Si, Ge and their compounds, and 44 (54%) too low for metals' oxides. It orders only 24 of 35 clear pairs of films rightly, and wrongly makes nitride faster than silica in dilute HF, and Ge slower than Si in H₂O₂."], "members": [{"member": "Si(NH₂)₃–NH₂", "ωB97M-V": -4.5, "PBE0-D3(BJ)": -13.4, "r²SCAN-D4": -13.0, "LC-ωPBE-D3(BJ)": -10.2, "CCSD(T)": -0.5, "ωB97M-V in C-PCM": 15.3}, {"member": "Si(OH)₃–NH₂", "ωB97M-V": -5.5, "PBE0-D3(BJ)": -9.1, "r²SCAN-D4": -14.2, "LC-ωPBE-D3(BJ)": -5.2, "CCSD(T)": -2.1, "ωB97M-V in C-PCM": -1.7}], "agreement": {"margin": 4.0, "all methods": {"on_each_member's_sign": {"agree": 0, "disagree": 1, "too_close_to_tell": 1}, "on_each_pair's_order": {"agree": 0, "disagree": 1}}, "PBE0-D3(BJ) against ωB97M-V": {"on_each_member's_sign": {"agree": 2, "disagree": 0}, "on_each_pair's_order": {"agree": 0, "disagree": 0, "too_close_to_tell": 1}, "mean_difference": -6.25, "mean_absolute_difference_as_percent_of_the_mean_size": 125.0, "mean_absolute_difference_in_changes_between_members_as_percent_of_their_mean_size": null}, "r²SCAN-D4 against ωB97M-V": {"on_each_member's_sign": {"agree": 2, "disagree": 0}, "on_each_pair's_order": {"agree": 0, "disagree": 0, "too_close_to_tell": 1}, "mean_difference": -8.6, "mean_absolute_difference_as_percent_of_the_mean_size": 172.0, "mean_absolute_difference_in_changes_between_members_as_percent_of_their_mean_size": null}, "LC-ωPBE-D3(BJ) against ωB97M-V": {"on_each_member's_sign": {"agree": 2, "disagree": 0}, "on_each_pair's_order": {"agree": 0, "disagree": 0, "too_close_to_tell": 1}, "mean_difference": -2.7, "mean_absolute_difference_as_percent_of_the_mean_size": 60.0, "mean_absolute_difference_in_changes_between_members_as_percent_of_their_mean_size": null}, "CCSD(T) against ωB97M-V": {"on_each_member's_sign": {"agree": 0, "disagree": 0, "too_close_to_tell": 2}, "on_each_pair's_order": {"agree": 0, "disagree": 0, "too_close_to_tell": 1}, "mean_difference": 3.7, "mean_absolute_difference_as_percent_of_the_mean_size": 74.0, "mean_absolute_difference_in_changes_between_members_as_percent_of_their_mean_size": null}, "ωB97M-V in C-PCM against ωB97M-V": {"on_each_member's_sign": {"agree": 0, "disagree": 1, "too_close_to_tell": 1}, "on_each_pair's_order": {"agree": 0, "disagree": 0, "too_close_to_tell": 1}, "mean_difference": 11.8, "mean_absolute_difference_as_percent_of_the_mean_size": 236.0, "mean_absolute_difference_in_changes_between_members_as_percent_of_their_mean_size": null}}}, {"quantity": "the free energy of the whole reaction with the neutral reagent, between separate molecules with no explicit water at 25 °C, in kJ/mol", "methods_and_checks": ["Each cluster is a free molecule, whose name gives the bond that breaks after a dash, or as atoms 1 and 2 of its SMILES, and one step's rate isn't a film's etch rate. The functionals' values are def2-TZVPD single points by PySCF 2.15.1, in SMD water unless another continuum is named, on B3LYP-D4's structures, which a learned potential proposed, and with B3LYP-D4's vibrations. Any CCSD(T) is Psi4 1.11's DLPNO, with MP2's correction to the basis limit and ωB97M-V's solvation. The separate reactants are the cluster alone, and the etchant with its waters, each at 1 mol/L but for water, which is pure.", "Against eight measured equilibria, ωB97M-V's net reactions are 28 kJ/mol (109%) too favourable for the four in which HF replaces a borate's OH, and 6 (47%) off on average for the rest."], "members": [{"member": "Si(NH₂)₃–NH₂", "note": "The form of N[Si](N)(N)OP(=O)(O)O that is used has NH₃(Si) and O(P) in place of the named form's NH₂(Si) and OH(P), since none was found that is clearly lower by ωB97M-V.", "ωB97M-V": -85.9, "PBE0-D3(BJ)": -88.6, "r²SCAN-D4": -91.3, "LC-ωPBE-D3(BJ)": -91.4, "CCSD(T)": -85.3, "ωB97M-V in C-PCM": -76.3}, {"member": "Si(OH)₃–NH₂", "ωB97M-V": -37.0, "PBE0-D3(BJ)": -35.3, "r²SCAN-D4": -38.9, "LC-ωPBE-D3(BJ)": -35.6, "CCSD(T)": -39.1, "ωB97M-V in C-PCM": -44.4}], "agreement": {"margin": 4.0, "all methods": {"on_each_member's_sign": {"agree": 2, "disagree": 0}, "on_each_pair's_order": {"agree": 1, "disagree": 0}}, "PBE0-D3(BJ) against ωB97M-V": {"on_each_member's_sign": {"agree": 2, "disagree": 0}, "on_each_pair's_order": {"agree": 1, "disagree": 0}, "mean_difference": -0.5, "mean_absolute_difference_as_percent_of_the_mean_size": 3.6, "mean_absolute_difference_in_changes_between_members_as_percent_of_their_mean_size": 9.0}, "r²SCAN-D4 against ωB97M-V": {"on_each_member's_sign": {"agree": 2, "disagree": 0}, "on_each_pair's_order": {"agree": 1, "disagree": 0}, "mean_difference": -3.65, "mean_absolute_difference_as_percent_of_the_mean_size": 5.9, "mean_absolute_difference_in_changes_between_members_as_percent_of_their_mean_size": 7.2}, "LC-ωPBE-D3(BJ) against ωB97M-V": {"on_each_member's_sign": {"agree": 2, "disagree": 0}, "on_each_pair's_order": {"agree": 1, "disagree": 0}, "mean_difference": -2.05, "mean_absolute_difference_as_percent_of_the_mean_size": 5.6, "mean_absolute_difference_in_changes_between_members_as_percent_of_their_mean_size": 14.1}, "CCSD(T) against ωB97M-V": {"on_each_member's_sign": {"agree": 2, "disagree": 0}, "on_each_pair's_order": {"agree": 1, "disagree": 0}, "mean_difference": -0.75, "mean_absolute_difference_as_percent_of_the_mean_size": 2.2, "mean_absolute_difference_in_changes_between_members_as_percent_of_their_mean_size": 5.5}, "ωB97M-V in C-PCM against ωB97M-V": {"on_each_member's_sign": {"agree": 2, "disagree": 0}, "on_each_pair's_order": {"agree": 1, "disagree": 0}, "mean_difference": 1.1, "mean_absolute_difference_as_percent_of_the_mean_size": 13.8, "mean_absolute_difference_in_changes_between_members_as_percent_of_their_mean_size": 34.8}}}]}